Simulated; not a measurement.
{"formula": "LaAu2GaSn", "space_group": "P4/nmm", "property": "surface energy and work function", "of": {"face": "(0 0 1)", "termination": "half a plane of Au, with Sn at 1.52 Å beneath it as cut"}, "method": {"name": "r²SCAN on a slab", "program": "dft", "known_error": "In our r²SCAN tests, work functions were 0.2 eV too low on average and up to 0.7 (37 faces of 16 crystals), and five elements' mean surface energies within 21% of measurement; compounds' are untested."}, "notes": ["The surface stress is rough: in our test on one face of a metal, it went from 0.8 to 1.9 N/m with the mesh and the thickness.", "The cut leaves half of one plane on each side, and a face that ends in a whole plane can have very different values.", "The cut breaks 19.1 Au–Sn (2.75 Å), 19.1 La–Au (3.60 Å) and 9.5 Au–Au (3.24 Å) bonds per nm², for the two new faces together.", "The slab is bare and stoichiometric. A learned potential (PET-OMat) chose its cut and starting positions, from which r²SCAN relaxed it. A reconstruction may have been missed, and no other thickness was tried.", "The values leave out spin–orbit coupling."], "structure": {"origin_choice": 2, "cell": {"a": 4.577, "c": 10.758}, "sites": [["La", "2c", 0.25, 0.25, 0.2587], ["Au", "2a", 0.75, 0.25, 0], ["Au", "2c", 0.25, 0.25, 0.6117], ["Ga", "2b", 0.75, 0.25, 0.5], ["Sn", "2c", 0.25, 0.25, 0.8588]], "relaxed_in": "r²SCAN", "starting_structure": "a calculated one from the Open Quantum Materials Database", "slab": {"atoms": 20, "thickness_A": 10.8, "surface_cell": {"a": 6.47, "b": 6.47, "gamma": 90.0}}}, "values": {"surface_energy_J_per_m2": 0.85, "work_function_eV": 4.36, "tensile_surface_stress_averaged_over_directions_N_per_m": 0.8, "outer_atoms_move_out_from_slab_middle_A": {"Au": -0.7}}, "ground_state": {"method": "r²SCAN", "program": "dft", "energy_above_hull_meV_per_atom": 0, "magnetic_order": "none"}, "run_times": {"this_property": ["The learned potential PET-OMat, first guess at the structure, which DFT may not use (10 atoms): 9 s on 4 vCPUs (Intel Xeon).", "The learned potential PET-OMat, screening and relaxations of candidate slabs, 3 runs (at most 112 atoms): from 45 s (1 face) to 5.0 min (13 faces) on 16 vCPUs, summing to 7.5 min.", "r²SCAN relaxation in a fixed cell, 4 runs (cell with vacuum): from 71 s (20 atoms, 36 k-points, 5 steps) to 2.3 min (30 atoms, 32 k-points, 8 steps) on 16 vCPUs, summing to 6.4 min.", "r²SCAN single point, 7 runs: from 12 s (20 atoms, 567 k-points) to 3.3 min (30 atoms, 60 k-points, cell with vacuum) on 16 vCPUs, summing to 6.6 min.", "Together these used 5.5 vCPU-hours.", "These runs were for 4 cuts of its faces together."]}}